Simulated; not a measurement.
{"formula": "Sc6Pd7Al16", "space_group": "Fm-3m", "property": "phonon-limited electrical resistivity", "method": {"name": "An attempt at harmonic phonons and their coupling to the electrons by linear response in r²SCAN, without spin–orbit coupling, and then at the Boltzmann equation, whose result our own script scales to the converged plasma energy", "program": "dft", "known_error": "In our tests it gave 0.35 to 1.6 times the measured resistivities of 37 compounds, and typically 0.85 times."}, "notes": ["The DFT code relaxed the crystal again in r²SCAN, where its volume is the same. Linear response gave its harmonic phonons and their coupling to the electrons, on a mesh that stands for a supercell 12 Å wide. The electrons' smearing of 0.4 eV, with which the phonons were calculated, can hide a weak charge-density wave. For the sums over the Fermi surface, the phonons and their coupling were interpolated onto a much denser mesh.", "Spin fluctuations are left out, and if they are strong here they would add to the resistivity."], "caution": "The crystal's structure or ground state is in some doubt; see the notes after the results.", "structure": {"cell": {"a": 12.408}, "sites": [["Sc", "24e", 0.308, 0, 0], ["Pd", "4a", 0, 0, 0], ["Pd", "24d", 0, 0.25, 0.25], ["Al", "32f", 0.1202, 0.1202, 0.1202], ["Al", "32f", 0.3327, 0.3327, 0.3327]], "relaxed_in": "r²SCAN", "starting_structure": "a calculated one from the Materials Project"}, "values": {"resistivity_300K_microohm_cm": null}, "ground_state": {"method": "r²SCAN", "program": "dft", "energy_above_hull_meV_per_atom": 6, "magnetic_order": "ferromagnetic", "kind_of_order_is_decided_in_this_method": false}, "notes_on_the_results": {"notes": ["No value is given. The ground state has moments, which a run in PBEsol didn't keep, and this calculation is of the crystal without them.", "Its Fermi surface has features that are too fine for the mesh. There were 2 runs, in which the phonons' mesh, the k-points and the Fermi surface's mesh stood for supercells of the following widths. At 12, 37 and 99 Å, the Fermi surface wasn't well resolved, and λ was 0.42. At 12, 37 and 149 Å, the Fermi surface wasn't well resolved, and λ was 0.40. No larger mesh was tried, by our limits on a calculation's memory and time. The run's numbers follow all the same. They may be far off.", "By the Boltzmann equation, phonons give a perfect crystal 98.1 μΩ cm at 300 K.", "Carriers, in r²SCAN: a plasma energy of 2.51 eV, 0.65 states per eV per atom at the Fermi level, and a root mean square speed of 0.25 × 10⁶ m/s. The density of states is averaged over much less than 0.1 eV, and a mean over that range differs from it.", "Scattering: λ = 0.40, and λ_tr = 0.40 with each collision counted by how much it turns the current. Half of λ_tr comes from phonons under 17.0 meV. The lifetime, by Drude's formula, is 7.89 fs.", "In μΩ cm, the resistivity is 1207 λ_tr over the square of the plasma energy in eV, times 0.94 for how fully 300 K excites the phonons, and times 1.35 for the rest: the current favours the states that scatter least, and the bands change within kT of the Fermi level. With only the temperature and the phonons' excitation changed, as in Ziman's formula, it rises by 0.371% per K at 300 K, and falls to 14.5 μΩ cm at 77 K, where that formula errs high. Half of the resistivity at 77 K comes from phonons under 12.5 meV.", "The mean free path, weighted by the current, is 3.99 nm. A square wire 8 nm wide along an edge of the cubic cell would have 142 μΩ cm, if its walls scatter every electron diffusely. Wires in other directions may differ: in our two tests on cubic metals, they gave up to 7% more in NiAl, and about twice as much in ReO₃.", "By Drude's formula, the resistivity is scaled from the plasma energy on the Fermi surface's mesh to the converged one. The mean free path isn't scaled, and its change with the mesh isn't given. With an eighth of the points on the mesh for the Fermi surface, the resistivity comes out 6% higher, and the wire's differs by 1%. The density of states on the mesh for the Fermi surface is 28% below the converged one, so λ is probably about as much too low. The figure that is given for the states at the Fermi level is the converged one, and not the mesh's. These numbers are from the run at 12, 37 and 149 Å. At q = (0.5, 0.5, 0.5) in the reciprocal axes of the cell that is given, where a distortion would double the primitive cell, the phonons are merely interpolated, so an instability there could be missed.", "The remaining notes are on the crystal's structure and ground state.", "The magnetic order is undecided, since the lowest states are too close to rank with confidence. DFT often gives a metal weak moments that the real one lacks, so this one's may not be real."]}, "run_times": {"this_property": ["r²SCAN single point (29 atoms, 3×3×3 k-mesh): 10 s on 4 vCPUs (AMD EPYC).", "r²SCAN single point (29 atoms, 6×6×6 k-mesh): 8 s on 16 vCPUs (AMD EPYC).", "r²SCAN relaxation (29 atoms, 5×5×5 k-mesh, 5 steps): 10 s on 16 vCPUs (AMD EPYC).", "r²SCAN DFPT electron–phonon coupling with its ground state, Boltzmann resistivity and Eliashberg equations, 2 runs (29 atoms, 108 k-points, 4-point q-mesh): 2.8 h (2,048-point fine k- and q-mesh) and 5.2 h (6,912-point fine k- and q-mesh) on 60 vCPUs.", "Together these used 479 vCPU-hours."]}}